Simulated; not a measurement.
{"formula": "Fe2WAl", "space_group": "P4/mmm", "property": "relaxed structure and formation energy", "method": {"name": "r²SCAN", "program": "dft", "known_error": "On magnetic metals in our tests, it missed measured formation enthalpies by 0.08 eV per atom and volumes by 2% on average. Its competing phases and elements may have used any of our builds. Put on one zero, their energies agreed within 0.13 meV per atom in nine of ten, but about one magnetic run in fifty ended in another state."}, "notes": ["A learned potential took the relaxation's first steps, and DFT finished it. No distortion of lower symmetry was looked for, except any that an order of spins or orbitals brings, so the crystal may be unstable against one.", "The values with spin–orbit coupling rest on a further run, with no atom moved and the spins started along c. All the others leave it out.", "The hull is built from a list of measured and predicted phases of these elements, in the same method. Most of those were relaxed by a learned potential and then loosely by DFT, which in a few left the potential's cell as it was.", "In our tests the cohesive energies of 22 transition metals missed by 0.4 eV per atom on average, and a compound carries its elements' errors in proportion.", "The states at the Fermi level are averaged over about 0.1 eV.", "r²SCAN puts the magnetic metals Cr, Fe and Co too low in energy beside many of their compounds, so one that has been made can seem unstable, most of all where that element is among its competing phases. In our tests, the formation energies of CoSb, Co₂P, Zr₂Co, HfCo₂, FeGe, FeSi and Cr₃Si lay about 0.1 to 0.2 eV per atom above measured ones, but those of Pt's alloys with Cr or Fe (CrPt₃, FePt, FePt₃ and Fe₃Pt) lay about as far below.", "r²SCAN can give a metal moments that are too large, or that the real one lacks, and can choose the wrong order."], "values": {"formation_energy_eV_per_atom": -0.034, "energy_above_hull_meV_per_atom": 136, "cohesive_energy_eV_per_atom": 5.26, "band_gap_eV": 0.0, "states_at_fermi_level_per_eV_per_atom": 0.36, "unenhanced_sommerfeld_coefficient_mJ_per_K2_per_mol_of_atoms": 0.85, "density_g_per_cm3": 10.08, "volume_Å3_per_atom": 13.29, "magnetic_order": "antiferromagnetic", "kind_of_order_is_decided_in_this_method": true, "net_moment_μB_per_formula_unit": 0.0, "formation_energy_with_spin_orbit_eV_per_atom": -0.025, "band_gap_with_spin_orbit_eV": 0.0, "states_at_fermi_level_with_spin_orbit_per_eV_per_atom": 0.4, "dimensions_of_bonding": 3, "is_polar": false, "nearest_neighbours_Å": {"Fe–Al": 2.59, "Fe–W": 2.59}, "neighbours": {"Fe": "4 W at 2.59 Å, 4 Al at 2.59 Å and 4 Fe at 2.94 Å", "W": "8 Fe at 2.59 Å, 4 Al at 2.94 Å and 2 W at 3.08 Å", "Al": "8 Fe at 2.59 Å and 4 W at 2.94 Å"}, "shortest_distances_of_other_pairs_Å": {"Al–Al": 3.08}, "lowest_mixture_of_other_formulas": [{"formula": "Fe2Al", "space_group": "P-3m1", "share_of_atoms": 0.75, "formation_energy_eV_per_atom": -0.227, "structure_is_from": "Alexandria"}, {"formula": "W", "share_of_atoms": 0.25}], "energy_above_that_mixture_meV_per_atom": 136}, "structure": {"cell": {"a": 4.156, "c": 3.078}, "sites": [["Fe", "2e", 0, 0.5, 0.5], ["W", "1a", 0, 0, 0], ["Al", "1c", 0.5, 0.5, 0]], "relaxed_in": "r²SCAN", "before_relaxation": {"source": "a calculated one from the Open Quantum Materials Database", "space_group": "P4/mmm", "cell": {"a": 4.145, "c": 2.91}, "sites": [["Fe", "2e", 0, 0.5, 0.5], ["W", "1a", 0, 0, 0], ["Al", "1c", 0.5, 0.5, 0]]}}, "notes_on_the_results": {"notes": ["The formation energy is relative to ferromagnetic bcc Fe, bcc W and fcc Al.", "Another structure of this formula, one from the Materials Project in space group Fm-3m, lies 72 meV per atom below the crystal. That structure has a formation energy of −0.106 eV per atom and 12.8 Å³ per atom, and is listed with 4 atoms in its primitive cell. On its own mesh of k-points, that structure's gap is zero in r²SCAN."]}, "run_times": {"relaxation_and_ground_state": ["The learned potential PET-OMat, first guess at the structure, which DFT may not use (4 atoms): 8 s on 4 vCPUs (AMD EPYC).", "r²SCAN single point, 30 runs: from 6 s (4 atoms, 882 k-points, light settings) to 66 s (16 atoms, 224 k-points, spin-polarised, light settings) on 4 vCPUs (Intel Xeon), summing to 8.1 min.", "r²SCAN single point, 2 runs (16 atoms, spin-polarised, light settings): 7 s (256 k-points) and 24 s (320 k-points) on 16 vCPUs.", "r²SCAN relaxation, 3 runs (4 atoms, spin-polarised): from 16 s (648 k-points, 6 steps) to 36 s (686 k-points, 11 steps) on 4 vCPUs (Intel Xeon), summing to 69 s.", "r²SCAN relaxation, 6 runs (spin-polarised): from 8 s (8 atoms, 384 k-points, 5 steps) to 22 s (8 atoms, 8×8×8 k-mesh, 8 steps) on 16 vCPUs (Intel Xeon), summing to 81 s.", "r²SCAN single point with band energies (8 atoms, 810 k-points, bands at 207 k-points, spin-polarised): 11 s on 16 vCPUs (Intel Xeon).", "r²SCAN single point with density of states (8 atoms, 245 k-points, 1,960-point k-mesh for the density of states, spin-polarised): 10 s on 16 vCPUs (Intel Xeon).", "r²SCAN+SOC single point with density of states (8 atoms, 245 k-points, 1,960-point k-mesh for the density of states): 15 s on 16 vCPUs (AMD EPYC).", "Together these used 77 vCPU-minutes."]}}